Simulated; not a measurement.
{"formula": "Na2S", "space_group": "Fm-3m", "property": "relaxed structure and ground state", "method": {"name": "r²SCAN0", "program": "dft", "in_general": "The crystal is relaxed with density functional theory in a plane-wave PAW code, using r²SCAN0, a hybrid of r²SCAN with a quarter of exact exchange, with spin. DFT starts from a learned potential's guess (PET-MAD or PET-OMat) where that lies near the starting structure, and from the starting structure too where the guess goes far. A few collinear magnetic orders are tried wherever a moment survives, and the relaxation keeps the starting symmetry unless such an order lowers it. All this is at 0 K, for perfectly ordered crystals, without zero-point energy, spin–orbit coupling, a Hubbard U or long-range dispersion forces. Here r²SCAN relaxes each crystal first and searches its magnetic orders. r²SCAN0 then relaxes it again on a coarser k-mesh, and its energy is corrected to the usual mesh by the change that r²SCAN shows between the two. In HSE06, where we tested it, that leaves an error of about 2 meV per atom in an insulator, and up to 20 in a metal. Where both functionals give a crystal no moments and a gap of over 0.15 eV, and r²SCAN shows that the coarser mesh displaces its structure, that is corrected in the same way."}, "values": {"volume_Å3_per_atom": 22.82, "density_g_per_cm3": 1.89, "formation_energy_eV_per_atom": -1.31, "band_gap_eV": 4.54, "least_direct_gap_eV": 4.54, "magnetic_order": "none"}, "structure": {"cell": {"a": 6.493}, "sites": [["Na", "8c", 0.25, 0.25, 0.25], ["S", "4a", 0, 0, 0]], "relaxed_in": "r²SCAN0", "starting_structure": "a measured one from the Crystallography Open Database", "before_relaxation": {"space_group": "Fm-3m", "cell": {"a": 6.547}, "sites": [["Na", "8c", 0.25, 0.25, 0.25], ["S", "4a", 0, 0, 0]]}}, "measured": ["Measured at an unlisted temperature: a = 6.547 Å (Bonneau et al., Inorganic Chemistry 31, 2127, 1992; COD 4344366). The relaxed volume is 2.5% smaller."], "notes_on_the_results": {"notes": ["Relaxed Na₂S: space group Fm-3m, 3 atoms in the primitive cell, 22.82 Å³ per atom, 1.89 g/cm³", "Neighbours: Na has 4 S at 2.81 Å [NaS₄ tetrahedron]. S has 8 Na at 2.81 Å [SNa₈ cube]. The shortest Na–Na distance is 3.25 Å.", "Formation energy: −1.310 eV per atom, from bcc Na (space group Im-3m) and orthorhombic S₈ (space group Fddd).", "Magnetism: no moments.", "r²SCAN had relaxed the crystal to 22.99 Å³ per atom.", "Band gap (r²SCAN0): 4.54 eV, direct, at Γ. On this structure r²SCAN's gap is 3.12 eV, and direct."]}, "run_times": {"this_calculation": ["r²SCAN single point, 4 runs (3 atoms): from 3 s (5×5×5 k-mesh, spin-polarised) to 3 s (4×4×4 k-mesh) on 4 vCPUs (AMD EPYC), summing to 12 s.", "r²SCAN relaxation (3 atoms, 5×5×5 k-mesh, 3 steps): 3 s on 4 vCPUs (AMD EPYC).", "r²SCAN0 relaxation (3 atoms, 4×4×4 k-mesh, 4 steps): 7 s on 16 vCPUs (Intel Xeon).", "r²SCAN single point with band energies, 2 runs (3 atoms, 5×5×5 k-mesh): 3 s (bands at 47 k-points) and 3 s (bands at 9 k-points) on 4 vCPUs (AMD EPYC).", "r²SCAN0 single point with band energies (3 atoms, 4×4×4 k-mesh, bands at 1 k-point): 5 s on 16 vCPUs (AMD EPYC).", "Together these used 4.6 vCPU-minutes."]}}